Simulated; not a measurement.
{"material": "amorphous Zr₃₂Ta₂₇Al₂₆Hf₁₅ oxide", "family": "optical oxide films and glasses", "design": {"base": "Zr", "second": "Hf", "second_percent": 15, "third": "Ta", "third_percent": 27, "fourth": "Al", "fourth_percent": 26}, "nominal_atomic_percent": {"Al": 8.65, "Hf": 4.99, "O": 66.72, "Ta": 8.99, "Zr": 10.65}, "method": "One cell of this glass, which learned potentials quenched from the melt and DFT then relaxed. One cell's values scatter about the glass's. Springs kept the hot anions from pairing. So fast a quench leaves more disorder than a real glass has, and the composition may really crystallise or unmix. VASP then calculated the cells in r²SCAN+rVV10 at one k-point, without spin. A cell counts as relaxed if no force is over 0.15 eV/Å. A learned potential proposes how the ions follow a strain or a field, and directions in which it slides are pinned. That can leave one cell's modulus a fifth too high. The moduli are Voigt's averages, an upper bound. Neighbours are counted within 1.32 times the cation's usual distance to its three nearest anions, and their means are over the cations. The mean bond length averages each kind of bond's median. The formation energy is from the elements' crystals and molecules, whose runs had their own cutoff and k-meshes, with no correction. The electrons' responses are plain r²SCAN's. The spectrum is of independent electrons on a finer mesh, with the empty bands raised by HSE06's shift. Tauc's line is fitted where α is 30,000 to 200,000 per cm, and no gap is given where it ends well below the cells' lowest transitions. The index is at 633 nm, from ε∞ in a finite field, with that spectrum's dispersion.", "check_against_measurements": {"summary": "Against measurements on dense films and bulk glasses of oxides and oxynitrides, this method's mean error, and its root-mean-square error in a change, were: density 1% low and 5% (45 cases); Young's modulus 18% low and 21% (29 cases); index 1% high and 3% (34 cases); dielectric constant κ 3% low and 37% (76 cases); Tauc gap 13% low and 23% (31 cases, and 1 with no value). Over amorphous materials of all sorts, they were 1% high and 2% for 50 bond lengths, and 1% high and 13% for 53 coordination numbers. No formation energy or thermal conductivity was compared.", "properties": {"density": {"bar": "met", "least_change_taken_as_resolved": "12%"}, "Young's modulus": {"bar": "missed, with an error in a change of 21% (23% among films), against a bar of 11% and 64% for predicting no change", "least_change_taken_as_resolved": "26%"}, "refractive index": {"bar": "missed, with an error in a change of 4.1% among films, against a bar of 3.5% and 19% for predicting no change", "least_change_taken_as_resolved": "7%"}, "dielectric constant κ": {"bar": "missed, with an error in a change of 37% (45% among films), against a bar of 15% and 90% for predicting no change", "least_change_taken_as_resolved": "57%"}, "Tauc gap": {"bar": "missed, with an error in a change of 23%, against a bar of 9% and 39% for predicting no change", "least_change_taken_as_resolved": "26%"}, "mean bond length": {"bar": "missed, with an error in a change of 2.7% among films, against a bar of 2% and 22% for predicting no change", "least_change_taken_as_resolved": "4%"}, "mean coordination number": {"bar": "missed, with an error in a change of 13% (15% among films), against a bar of 10% and 69% for predicting no change", "least_change_taken_as_resolved": "17%"}}}, "known_limit": "In the comparison with measurements, five of nine films with much La or Zr had a calculated κ of 1.6 to 1.8 times the measured one, though two of LaLuO₃ had a third too little. So a rise in κ that comes from adding either may not be real.", "atoms_in_the_cell": {"Al": 9, "Hf": 5, "O": 68, "Ta": 9, "Zr": 11}, "density_g_per_cm3": 6.242, "youngs_modulus_gpa": 115.003, "mean_coordination": 5.676, "mean_bond_length_angstrom": 2.025, "formation_energy_ev_per_atom": -3.362, "static_dielectric_constant": 16.844, "refractive_index": 2.024, "tauc_gap_ev": 5.236, "bulk_modulus_gpa": 104.022, "shear_modulus_gpa": 43.703, "electronic_dielectric_constant": 3.963, "hse06_gap_between_levels_at_gamma_ev": 4.861, "failures": [], "structure_from_the_learned_potential": {"cubic_cell_side_angstrom": 10.895, "positions_angstrom": {"Al": [[8.248, 7.151, 0.799], [0.458, 2.855, 9.402], [5.068, 4.928, 7.581], [2.097, 4.876, 7.658], [7.893, 6.04, 7.543], [9.335, 0.592, 9.287], [5.036, 6.904, 0.9], [6.784, 4.862, 10.249], [7.191, 1.615, 2.869]], "Hf": [[7.991, 1.197, 5.985], [9.265, 10.24, 3.354], [8.396, 8.053, 5.427], [3.501, 4.19, 10.636], [4.779, 1.625, 5.584]], "O": [[10.436, 10.208, 9.667], [0.654, 3.932, 8.01], [9.265, 0.536, 7.515], [4.756, 2.682, 9.731], [8.866, 1.338, 3.996], [7.668, 0.443, 10.037], [9.478, 5.35, 7.824], [10.666, 7.242, 9.644], [4.144, 6.582, 2.36], [8.168, 5.569, 0.096], [7.771, 3.288, 2.488], [6.292, 9.021, 9.263], [3.604, 4.735, 8.533], [10.276, 6.329, 5.622], [9.854, 2.085, 9.995], [4.516, 6.199, 6.492], [9.612, 8.263, 3.84], [5.095, 3.681, 6.333], [5.565, 1.696, 2.067], [3.96, 0.475, 4.114], [3.816, 8.951, 7.484], [7.115, 2.203, 7.742], [4.997, 10.357, 0.577], [4.045, 8.011, 0.013], [6.603, 2.076, 4.587], [6.372, 8.371, 6.507], [1.473, 8.555, 4.314], [2.291, 5.682, 10.76], [4.059, 8.298, 4.762], [6.576, 5.302, 8.506], [10.232, 4.894, 1.82], [2.086, 4.203, 6.05], [7.313, 6.088, 5.897], [1.55, 6.576, 7.457], [10.287, 2.204, 1.961], [8.379, 5.743, 3.485], [3.336, 3.421, 1.552], [2.07, 10.349, 5.915], [3.458, 1.555, 7.012], [8.48, 10.086, 5.346], [8.691, 7.7, 7.506], [7.633, 10.819, 2.158], [0.111, 0.086, 4.192], [2.985, 9.114, 2.429], [5.27, 5.342, 0.073], [1.023, 1.266, 8.3], [8.555, 8.67, 10.798], [2.765, 0.459, 1.623], [9.922, 7.336, 1.398], [2.144, 2.765, 10.006], [4.057, 2.957, 4.092], [10.792, 4.071, 4.19], [6.133, 0.196, 6.37], [2.722, 10.474, 9.765], [1.773, 1.82, 3.524], [10.762, 4.259, 10.438], [8.526, 3.483, 5.8], [2.528, 6.348, 4.775], [5.554, 5.459, 4.168], [10.392, 10.152, 1.674], [1.42, 8.562, 0.369], [1.247, 6.45, 2.356], [5.172, 0.418, 8.781], [6.914, 8.025, 4.045], [6.593, 7.721, 1.136], [10.767, 2.057, 5.84], [0.298, 8.81, 7.045], [7.303, 3.192, 10.471]], "Ta": [[10.515, 9.049, 0.208], [5.582, 7.228, 5.063], [10.57, 7.149, 7.782], [10.851, 2.172, 3.739], [2.656, 7.358, 3.168], [5.518, 9.626, 7.715], [3.204, 9.609, 0.453], [3.781, 1.856, 2.46], [6.434, 1.808, 9.357]], "Zr": [[3.141, 1.32, 8.917], [0.383, 0.278, 6.757], [2.341, 8.239, 6.192], [9.235, 3.491, 0.778], [3.703, 4.651, 5.035], [6.817, 9.753, 0.349], [2.122, 10.508, 3.779], [10.282, 6.206, 3.448], [0.443, 5.96, 0.394], [10.425, 4.164, 6.257], [7.318, 4.331, 4.319]]}}, "structure_relaxed_by_dft": {"cubic_cell_side_angstrom": 10.89, "positions_angstrom": {"Al": [[8.248, 7.152, 0.804], [0.46, 2.841, 9.405], [5.054, 4.93, 7.585], [2.076, 4.864, 7.661], [7.885, 6.034, 7.537], [9.328, 0.58, 9.282], [5.039, 6.895, 0.896], [6.787, 4.861, 10.241], [7.2, 1.61, 2.869]], "Hf": [[8.005, 1.186, 5.988], [9.274, 10.234, 3.363], [8.39, 8.04, 5.422], [3.5, 4.187, 10.629], [4.785, 1.627, 5.583]], "O": [[10.433, 10.209, 9.695], [0.641, 3.914, 8.008], [9.264, 0.523, 7.514], [4.749, 2.694, 9.708], [8.865, 1.343, 3.992], [7.665, 0.441, 10.023], [9.477, 5.361, 7.818], [10.654, 7.251, 9.655], [4.155, 6.582, 2.364], [8.173, 5.582, 0.077], [7.775, 3.286, 2.484], [6.3, 9.03, 9.255], [3.585, 4.73, 8.524], [10.253, 6.354, 5.621], [9.847, 2.076, 9.986], [4.506, 6.197, 6.486], [9.604, 8.267, 3.831], [5.083, 3.676, 6.338], [5.575, 1.692, 2.072], [3.96, 0.478, 4.116], [3.807, 8.945, 7.485], [7.12, 2.197, 7.726], [4.999, 10.362, 0.581], [4.055, 8.008, 0.009], [6.609, 2.068, 4.586], [6.362, 8.36, 6.499], [1.47, 8.55, 4.305], [2.293, 5.684, 10.751], [4.05, 8.297, 4.751], [6.567, 5.296, 8.496], [10.21, 4.893, 1.817], [2.066, 4.203, 6.043], [7.302, 6.092, 5.891], [1.525, 6.56, 7.449], [10.285, 2.201, 1.963], [8.367, 5.76, 3.488], [3.341, 3.434, 1.558], [2.081, 10.334, 5.909], [3.449, 1.549, 6.99], [8.483, 10.083, 5.347], [8.67, 7.696, 7.505], [7.65, 10.821, 2.156], [0.111, 0.094, 4.236], [2.999, 9.118, 2.431], [5.271, 5.337, 0.071], [1.022, 1.257, 8.284], [8.56, 8.678, 10.816], [2.768, 0.463, 1.614], [9.921, 7.335, 1.41], [2.146, 2.762, 10.001], [4.06, 2.956, 4.096], [10.784, 4.076, 4.179], [6.136, 0.189, 6.377], [2.714, 10.47, 9.767], [1.775, 1.815, 3.515], [10.771, 4.246, 10.438], [8.519, 3.493, 5.792], [2.527, 6.351, 4.777], [5.55, 5.445, 4.166], [10.443, 10.139, 1.718], [1.433, 8.532, 0.386], [1.249, 6.428, 2.36], [5.16, 0.423, 8.774], [6.907, 8.034, 4.036], [6.592, 7.715, 1.135], [10.737, 2.07, 5.844], [0.285, 8.82, 7.038], [7.299, 3.192, 10.462]], "Ta": [[10.523, 9.042, 0.235], [5.577, 7.22, 5.048], [10.555, 7.159, 7.784], [10.84, 2.175, 3.745], [2.657, 7.356, 3.16], [5.517, 9.621, 7.704], [3.204, 9.604, 0.457], [3.785, 1.863, 2.462], [6.427, 1.805, 9.346]], "Zr": [[3.129, 1.315, 8.899], [0.389, 0.265, 6.723], [2.344, 8.221, 6.188], [9.235, 3.478, 0.766], [3.69, 4.65, 5.042], [6.816, 9.751, 0.358], [2.129, 10.51, 3.771], [10.275, 6.211, 3.442], [0.443, 5.955, 0.394], [10.415, 4.164, 6.255], [7.313, 4.321, 4.302]]}}, "run_times": ["melt and quench on the learned potential PET-MAD-S 1.6 (with VASP's single points, to correct its pressure), 6 runs (100 to 102 atoms): 3,153 to 6,646 s each on 4 vCPUs (AMD EPYC, Intel Xeon).", "r²SCAN+rVV10 relaxation in VASP, 6 runs (100 to 102 atoms): 329 to 854 s each on 16 vCPUs (AMD EPYC, Intel Xeon).", "r²SCAN response to a field in VASP, 4 runs (100 to 102 atoms): 813 to 2,303 s each on 16 vCPUs (AMD EPYC, Intel Xeon).", "r²SCAN+rVV10 force constants in VASP, 4 runs (100 to 102 atoms): 534 to 738 s each on 16 vCPUs (AMD EPYC).", "r²SCAN+rVV10 elastic constants in VASP, 5 runs (100 to 102 atoms): 676 to 1,462 s each on 16 vCPUs (AMD EPYC, Intel Xeon).", "HSE06 levels in VASP, 4 runs (100 to 102 atoms): 145 to 436 s each on 16 vCPUs (AMD EPYC, Intel Xeon).", "r²SCAN optical spectrum in VASP, 4 runs (100 to 102 atoms): 439 to 769 s each on 16 vCPUs (Intel Xeon).", "r²SCAN+rVV10 elastic constants in VASP, with no result: 1,364 s on 16 vCPUs (AMD EPYC)."]}